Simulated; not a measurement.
{"formula": "CeFe4P12", "space_group": "Im-3", "property": "point defect", "of": {"defect": "P vacancy"}, "method": {"name": "HSE06 supercell at one k-point, with the atoms held where r²SCAN left them after a search in PBEsol, and corrected for its size", "program": "VASP 6.6.1, with our DFT code for the band gap and the permittivities, and pydefect 0.10.1 for the correction"}, "notes": ["The remaining notes are on the crystal's structure and ground state.", "r²SCAN leaves the 4f electron of trivalent Ce at the Fermi level, which can make an insulator a metal. A partly filled 4f shell has several states in r²SCAN, and a calculation can end in one that is up to 0.1 eV per atom above the lowest."], "caution": "Some of these results are doubtful; see the notes after them.", "structure": {"cell": {"a": 7.761}, "sites": [["Ce", "2a", 0, 0, 0], ["Fe", "8c", 0.25, 0.25, 0.25], ["P", "24g", 0, 0.151, 0.3513]], "relaxed_in": "r²SCAN", "starting_structure": "a calculated one from the Materials Project"}, "values": {"stable_charges": null, "transition_levels": null}, "ground_state": {"method": "r²SCAN", "program": "our DFT code", "energy_above_hull_meV_per_atom": 0, "magnetic_order": "none"}, "notes_on_the_results": {"notes": ["Charges from +3 to −3 were calculated, in a supercell of 68 atoms whose images lie 11.0 Å apart. There, at one mean-value k-point, away from Γ, VASP relaxed 24 defect structures with PBEsol, and then, with r²SCAN, the best at each charge that the defect held. A relaxation stops, often at its first step in the second functional, once it is predicted to gain under 4 meV more in the first or 8 meV in the second, and that gain is counted. One that runs out of steps may have up to 50 meV left. The size correction (after Kumagai and Oba) uses a static permittivity of 38.", "VASP then ran HSE06 on three of the defect's structures and on the perfect cell, with the atoms held. Those are the states that were stable in r²SCAN or might become so, and the hybrid hasn't tested any other charge. The valence-band top is the perfect cell's highest level, moved by r²SCAN's step from its k-point to the true top, and the gap of 1.2 eV is HSE06's by our DFT code.", "Its levels in HSE06 aren't settled, since not every run finished soundly.", "Counting from the valence-band top, the study from r²SCAN's energies, in the same gap, has (+2/+1) at 0.40 eV; (+1/−1) unsettled at 0.63 eV. Not all of that study's levels are settled.", "These further numbers aren't settled. By HSE06's own states, at +2 and +1, the charge is +2 throughout the gap.", "The remaining notes are on the crystal's structure and ground state.", "At its size, the gap in r²SCAN is typically 20 to 40% too narrow, by our tests, and can be under half the real one."], "on_the_method": {"known_error": "This sort of defect wasn't checked systematically, but donors' levels deeper than 0.1 eV were 0.3 eV from measured ones on average, and anion vacancies' 0.5 eV."}}, "run_times": {"this_property": ["Our DFT code, r²SCAN single point (17 atoms, 4×4×4 k-mesh): 22 s on 4 vCPUs (Intel Xeon Platinum 8175M).", "Our DFT code, HSE06 single point with band energies (17 atoms, 4×4×4 k-mesh, bands at 1 k-point): 54 s on 16 vCPUs (Intel Xeon).", "Our DFT code, r²SCAN single point with band energies (17 atoms, 5×5×5 k-mesh, bands at 4 k-points): 10 s on 4 vCPUs (Intel Xeon).", "Our DFT code, r²SCAN DFPT Γ-point phonons, permittivity and Born charges with their ground state (17 atoms, 6×6×6 k-mesh, 8×8×8 k-mesh for the field's response in a reduced basis): 9.9 min on 16 vCPUs (AMD EPYC).", "pydefect, finite-size charge corrections, 32 runs: 2 to 4 s each on 4 vCPUs, summing to 85 s.", "Its runs, timed or not, include those on the perfect crystal, and the semilocal search for the defect's structures."]}}